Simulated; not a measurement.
{"formula": "Na4Cu3FeO8", "space_group": "R-3m", "property": "band gap", "method": {"name": "HSE06, without phonons or spin–orbit coupling", "program": "dft", "known_error": "In our tests on 44 magnetic insulators of 3d metals, HSE06 missed the measured gap, mostly an edge of absorption, by 0.7 eV on average, and was usually too wide."}, "notes": ["The remaining notes are on the crystal's structure and ground state.", "r²SCAN+U can choose the wrong magnetic order, or give one to a crystal that really has none."], "structure": {"cell": {"a": 5.971, "c": 15.832}, "sites": [["Na", "3a", 0, 0, 0], ["Na", "9e", 0.5, 0, 0], ["Cu", "9d", 0.5, 0, 0.5], ["Fe", "3b", 0, 0, 0.5], ["O", "6c", 0, 0, 0.2325], ["O", "18h", 0.1678, 0.8322, 0.5677]], "relaxed_in": "r²SCAN+U (U = 2.5 eV on Fe)", "starting_structure": "a calculated one, made by putting other elements into a structure from the Materials Project or the Crystallography Open Database and relaxing it with the learned potential PET-OMat"}, "values": {"band_gap_eV": 2.02, "gap_type": null, "least_direct_gap_eV": null, "sizes_of_the_largest_moments_within_atomic_spheres_μB": {"Fe": 4.05, "Cu": 1.06, "O": 0.46}}, "ground_state": {"method": "r²SCAN+U", "program": "dft", "energy_above_hull_meV_per_atom": 38, "band_gap_eV": 0.78, "magnetic_order": "antiferromagnetic"}, "notes_on_the_results": {"notes": ["Whether the gap is direct is left open, since the calculated cell, of 32 atoms, is nearly 8 copies of a smaller one, whose bands it folds together."]}, "run_times": {"this_property": ["HSE06 single point with band energies (32 atoms, 25 k-points, bands at 3 k-points, spin-polarised): 1.8 min on 16 vCPUs (Intel Xeon)."]}}